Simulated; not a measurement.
{"formula": "K2NiRh3F12", "space_group": "R-3m", "property": "Bader charges", "method": {"name": "r²SCAN+U (U = 2.4 eV on Ni), with Bader's analysis of the density", "program": "our DFT code", "known_error": "In our tests on over 100 crystals, our DFT code's and VASP's mean charges of an element differed by 0.01 e in the median, and by about 0.3 e at most, in perchlorates, where our DFT code's match a calculation with all the electrons."}, "notes": ["Sites are numbered by element in the order of the structure's list, and are given only where an element's atoms differ by 0.05 e or more.", "A Bader charge is not an oxidation state: in a salt it's usually smaller, and in an alloy it also counts how the atoms share the space.", "Our own script averages the atoms' charges, and gives any maximum of the density on a bond between two like atoms of a non-metal or metalloid to those atoms.", "Electrons between the atoms, as in an electride, count as an atom's unless the density has a maximum there.", "The remaining notes are on the crystal's structure and ground state.", "r²SCAN+U can choose the wrong magnetic order, or give one to a crystal that really has none."], "caution": "The crystal's structure or ground state is in some doubt; see the notes after the results.", "structure": {"cell": {"a": 7.422, "c": 17.764}, "sites": [["K", "6c", 0, 0, 0.3363], ["Ni", "3a", 0, 0, 0], ["Rh", "9d", 0.5, 0, 0.5], ["F", "18h", 0.1323, 0.8677, 0.9423], ["F", "18h", 0.1309, 0.8691, 0.1986]], "relaxed_in": "r²SCAN+U (U = 2.4 eV on Ni)", "starting_structure": "a calculated one from the Alexandria database"}, "values": {"mean_charges_e": {"K": 0.94, "Ni": 1.52, "Rh": 1.55, "F": -0.67}, "charges_of_unlike_sites_e": {"F1": -0.7, "F2": -0.64}, "mean_basin_volumes_Å3": {"K": 22.9, "Ni": 8.7, "Rh": 12.9, "F": 14.5}}, "ground_state": {"method": "r²SCAN+U", "program": "our DFT code", "energy_above_hull_meV_per_atom": 60, "magnetic_order": "ferromagnetic"}, "notes_on_the_results": {"notes": ["The basins leave out 6% of the cell, where the density is under 0.001 electrons per bohr³.", "The remaining notes are on the crystal's structure and ground state.", "The ground state's Fermi level lies about 0.1 eV above a gap of about 1.0 eV, with 1 electron between them for every 18 atoms.", "The crystal comes out as a metal with its U, which suits insulators: a U favours moments, and an order of charges or orbitals that would open a gap can be missed."]}, "run_times": {"this_property": ["Our DFT code, r²SCAN+U single point with Bader charges (18 atoms, 400 k-points, spin-polarised): 67 s on 16 vCPUs (Intel Xeon)."]}}